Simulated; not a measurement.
{"formula": "CuZrF6", "space_group": "P-1", "property": "lattice thermal conductivity", "of": {"temperature_K": 300}, "method": {"name": "the phonons' Boltzmann equation with three-phonon, four-phonon and isotope scattering but none by spins, and wave-like tunnelling between branches, on forces from r²SCAN", "program": "The DFT code, phono3py 4.13 and FourPhonon 1.3, with our own scripts for the force constants", "known_error": "In our test of r²SCAN near 300 K on 7 crystals with such strongly damped phonons, it was typically a factor of 1.4 from the measured value, and mostly too low. None of those was a metal or a magnet, or held hydrogen."}, "notes": ["The crystal is taken as perfectly ordered, and any mixing of its elements on one kind of site, as in a solid solution, would usually lower the conductivity, and greatly if their masses differ widely.", "The conductivity is a mean over directions, for the perfect lattice as it is at 0 K, whether or not that survives to this temperature.", "The force constants were fitted to the forces in 86 randomly displaced supercells, with Born charges found by perturbation theory with PBEsol+U, on the crystal as relaxed in that, with a U of 7 eV on Cu.", "The forces are those of the antiferromagnetic state that was calculated, at 0 K. Heat that the spins carry is left out, and so is their scattering of phonons. That scattering would lower the lattice's part, above all where the spins are disordered. In our test at 300 K, MnF₂, MnO and MnTe, and NiO and Fe₂O₃ with a U, came out at 0.7 to 1.4 times their measured conductivities, but Cr₂O₃ at 3.4 times.", "The strongest bonds set the cubic forces' share, which says little of a loosely held atom.", "The carriers' medians are weighted by the heat that each mode carries, and that of the free path needn't be the product of the other two. These medians follow whichever modes still carry the heat, so more scattering can raise them.", "Branches are counted from the lowest at each wavevector.", "The phonons' mesh has 1,331 wavevectors, and a listed mode's share of the heat is that of all its equivalent wavevectors together. The modes nearest Γ also stand for the longer waves that the mesh misses, so their shares, and those of the lowest frequencies, depend on the mesh. The four-phonon rates are sampled at random, so the lifetime and share of a mode that is scattered mostly that way can be far off.", "Tunnelling between branches is in the conductivity, and is left out of the shares of the heat and of the medians.", "The grains' walls are taken to scatter every phonon. The values by axis within one grain have the bulk crystal's tunnelling.", "An element's sites are numbered in the order in which the structure lists them.", "The heat capacity and the diffusivity too are the vibrations' alone.", "Wavevectors q are in the reciprocal axes of the conventional cell.", "The remaining notes are on the crystal's structure and ground state.", "r²SCAN can choose the wrong magnetic order, or give one to a crystal that really has none."], "caution": "Some of these results are doubtful; see the notes after them.", "values": {"conductivity_W_per_m_K": 2.2, "conductivity_by_axis_W_per_m_K": {"a": 2.3, "b": 1.9, "c": 2.8}, "principal_conductivities_W_per_m_K": [1.6, 2.3, 2.8], "isotopically_pure_conductivity_W_per_m_K": 2.2, "conductivity_in_100_nm_grains_W_per_m_K": 2.0, "conductivity_by_axis_within_one_100_nm_grain_W_per_m_K": {"a": 2.1, "b": 1.7, "c": 2.5}, "frequency_below_which_heat_is_carried_in_100_nm_grains_cm-1": {"50%": 61, "90%": 237}, "percent_of_heat_by_the_lowest_three_branches_in_100_nm_grains": 71, "lattice_thermal_diffusivity_mm2_per_s": 0.9, "isochoric_heat_capacity_MJ_per_m3_K": 2.47, "heat_carriers": {"median_free_path_nm": 6.0, "median_speed_km_per_s": 2.3, "median_lifetime_ps": 2.3, "percent_of_heat_capacity_that_carries_half_the_heat": 2.7}, "frequency_below_which_heat_is_carried_cm-1": {"50%": 56, "90%": 217}, "percent_of_heat_by_frequency_cm-1": {"0 to 50": 43, "50 to 100": 33, "100 to 150": 7, "150 to 200": 5, "200 to 250": 3, "250 to 300": 1, "300 to 350": 3, "over 350": 5}, "percent_of_heat_by_branch": {"1": 31, "2": 26, "3": 18, "4": 3, "5": 2, "6": 2, "7 to 24": 19}, "modes_that_carry_the_most_heat": [{"branch": 1, "at": "q = (0, 1/11, 0)", "equivalent_wavevectors": 2, "frequency_cm-1": 10, "speed_km_per_s": 2.5, "lifetime_ps": 43, "percent_of_heat": 1.5}, {"branch": 3, "at": "q = (0, 1/11, 1/11)", "equivalent_wavevectors": 2, "frequency_cm-1": 22, "speed_km_per_s": 4.1, "lifetime_ps": 14, "percent_of_heat": 1.4}, {"branch": 3, "at": "q = (0, 0, 1/11)", "equivalent_wavevectors": 2, "frequency_cm-1": 27, "speed_km_per_s": 4.3, "lifetime_ps": 13, "percent_of_heat": 1.3}, {"branch": 3, "at": "q = (1/11, 0, 0)", "equivalent_wavevectors": 2, "frequency_cm-1": 23, "speed_km_per_s": 4.2, "lifetime_ps": 12, "percent_of_heat": 1.2}, {"branch": 2, "at": "q = (0, 1/11, 0)", "equivalent_wavevectors": 2, "frequency_cm-1": 14, "speed_km_per_s": 2.1, "lifetime_ps": 43, "percent_of_heat": 1.0}, {"branch": 1, "at": "q = (1/11, 0, 0)", "equivalent_wavevectors": 2, "frequency_cm-1": 16, "speed_km_per_s": 3.5, "lifetime_ps": 14, "percent_of_heat": 1.0}, {"branch": 2, "at": "q = (1/11, 1/11, 1/11)", "equivalent_wavevectors": 2, "frequency_cm-1": 17, "speed_km_per_s": 2.3, "lifetime_ps": 32, "percent_of_heat": 0.9}, {"branch": 1, "at": "q = (1/11, 1/11, 0)", "equivalent_wavevectors": 2, "frequency_cm-1": 16, "speed_km_per_s": 2.5, "lifetime_ps": 23, "percent_of_heat": 0.9}], "heat_capacity_weighted_anharmonic_linewidth_percent_of_frequency": 6.5, "cubic_forces_at_classical_thermal_displacements_percent_of_harmonic": 22, "four_phonon_percent_of_heat_carrying_phonons_scattering": 17, "tunnelling_percent_of_conductivity": 21}, "structure": {"cell": {"a": 5.218, "b": 5.287, "c": 5.51, "alpha": 62.31, "beta": 89.77, "gamma": 62.03}, "sites": [["Cu", "1a", 0, 0, 0], ["Zr", "1f", 0.5, 0, 0.5], ["F", "2i", 0.1414, 0.1042, 0.2429], ["F", "2i", 0.2386, 0.1133, 0.7523], ["F", "2i", 0.3823, 0.4767, 0.2623]], "relaxed_in": "r²SCAN", "starting_structure": "a calculated one from the Materials Project"}, "ground_state": {"method": "r²SCAN", "program": "dft", "energy_above_hull_meV_per_atom": 44, "magnetic_order": "antiferromagnetic"}, "notes_on_the_results": {"notes": ["The direction of the lowest principal value lies 10° from the normal to a and c.", "The conductivity would be 18% higher without four-phonon scattering, and 2% lower in the relaxation-time approximation.", "Our own correction for the longest sound waves, which phono3py's mesh samples poorly, gives 6% of the conductivity.", "Tunnelling isn't calculated again for the mean values without four-phonon scattering, with one isotope of each element and in grains, but is held at 0.46 W/(m K).", "By the fitted force constants, the lowest optical mode at Γ is 88 cm⁻¹, with 100% of its kinetic energy on F (43% on F2 and 39% on F1); and the lowest mode of the waves that double the cell, at q = (0, 1/2, 0), is 37 cm⁻¹, moving the atoms mostly along c, with 38% of its kinetic energy on Zr, 33% on F (17% on F2 and 16% on F1) and 29% on Cu. Under 40 cm⁻¹ the fit can be off by tens of cm⁻¹, and can hide a weak instability. But a separate calculation by frozen waves gave 26 cm⁻¹ for the lowest mode of the waves that double the cell. So at least one of the two calculations is off there, and the conductivity may be too.", "At 300 K its phonons are strongly damped. Heat then also shifts their frequencies, which is left out, and can change the value by a third or more.", "A separate calculation of its harmonic spectrum, by frozen waves, found no imaginary mode at its own wavevectors.", "The remaining notes are on the crystal's structure and ground state.", "The crystal's relaxation began in space group R-3 with 8 atoms in the primitive cell, and didn't keep that symmetry.", "Without a U, the gap in r²SCAN of a compound with moments on an open d shell can be several times too narrow."]}, "run_times": {"this_property": ["Drawing of randomly displaced supercells: 2 s on 4 vCPUs (AMD EPYC).", "r²SCAN single point, 90 runs (spin-polarised): from 15 s (48 atoms, 2×2×2 k-mesh) to 97 s (80 atoms, 8 k-points) on 16 vCPUs, summing to 59 min.", "PBEsol+U single point, 4 runs (16 atoms, spin-polarised): from 11 s (24 k-points, light settings) to 22 s (60 k-points) on 4 vCPUs (AMD EPYC), summing to 63 s.", "PBEsol+U single point (16 atoms, 168 k-points, spin-polarised): 22 s on 16 vCPUs (AMD EPYC).", "PBEsol+U search for the lowest filling of the orbitals, 2 runs (16 atoms, 12 k-points, spin-polarised, light settings): 6 to 30 s each on 4 vCPUs (AMD EPYC).", "PBEsol+U relaxation, 2 runs (16 atoms, spin-polarised): 9 s (40 k-points, 2 steps) and 18 s (60 k-points, 9 steps) on 16 vCPUs (AMD EPYC).", "PBEsol+U single point with band energies, 4 runs (16 atoms, 168 k-points, spin-polarised): from 20 s (bands at 15 k-points) to 27 s (bands at 142 k-points) on 16 vCPUs (AMD EPYC), summing to 93 s.", "PBEsol+U DFPT permittivity and Born charges with their ground state (16 atoms, 40 k-points, spin-polarised): 2.0 min on 16 vCPUs (AMD EPYC).", "phono3py and FourPhonon, phonon Boltzmann transport with three-phonon scattering and randomly sampled four-phonon processes, after a fit of force constants to given forces (8 atoms, 1,331 three-phonon q-points): 11 min on 16 vCPUs (AMD EPYC).", "Together these used 20 vCPU-hours."]}}